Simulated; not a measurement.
{"formula": "LiCaYBr6", "space_group": "P-31c", "property": "point defect", "of": {"defect": "Li vacancy"}, "method": {"name": "HSE06 supercell at one k-point, with the atoms held where r²SCAN+rVV10 left them after a search in PBEsol, and corrected for its size", "program": "VASP 6.6.1, with our DFT code for the band gap and the permittivities, and pydefect 0.10.1 for the correction", "known_error": "This sort of defect wasn't checked systematically, but donors' levels deeper than 0.1 eV were 0.3 eV from measured ones on average, and anion vacancies' 0.5 eV; it binds localised holes less deeply than our study in r²SCAN, by up to 2 eV in the widest gaps."}, "notes": ["Charges from +3 to −1 were calculated, in a supercell of 54 atoms whose images lie 12.0 Å apart. There, at one mean-value k-point, away from Γ, VASP relaxed 16 defect structures with PBEsol, and then, with r²SCAN+rVV10, the best at each charge that the defect held. A relaxation stops, often at its first step in the second functional, once it is predicted to gain under 4 meV more in the first or 8 meV in the second, and that gain is counted. One that runs out of steps may have up to 50 meV left. The size correction (after Kumagai and Oba) uses a static permittivity of 8.3 to 8.7 by axis.", "Only the nearest neighbours are listed, so longer bonds may be left out.", "The remaining notes are on the crystal's structure and ground state.", "The gap of a halide in r²SCAN+rVV10 is typically 25 to 35% too narrow, by our tests."], "caution": "Some of these results are doubtful; see the notes after them.", "values": {"host_band_gap_eV": 5.22, "stable_charges": [1, 0, -1], "further_charges_may_be_stable": true, "transition_levels": [{"charges": "+1/0", "above_valence_band_eV": 0.59, "below_conduction_band_eV": 4.63}, {"charges": "0/-1", "above_valence_band_eV": 0.62, "below_conduction_band_eV": 4.6}]}, "structure": {"cell": {"a": 6.932, "c": 12.756}, "sites": [["Li", "2c", "1/3", "2/3", 0.25], ["Ca", "2b", 0, 0, 0], ["Y", "2d", "2/3", "1/3", 0.25], ["Br", "12i", 0.0074, 0.3499, 0.127]], "relaxed_in": "r²SCAN+rVV10", "starting_structure": "a calculated one from the Alexandria database"}, "ground_state": {"method": "r²SCAN+rVV10", "program": "our DFT code", "energy_above_hull_meV_per_atom": 9, "magnetic_order": "none"}, "notes_on_the_results": {"notes": ["VASP then ran HSE06 on three of the defect's structures and on the perfect cell, with the atoms held. Those are the states that were stable in r²SCAN or might become so, and the hybrid hasn't tested any other charge. The valence-band top is the perfect cell's highest level, moved by r²SCAN's step from its k-point to the true top, and the gap of 5.2 eV is HSE06's by our DFT code.", "As the Fermi level rises through the gap, the defect's charge goes from +1 to 0, then −1. (+1/0) lies 0.59 eV above the valence-band top and 4.63 eV below the conduction-band bottom. (0/−1) lies 0.62 eV above the valence-band top and 4.60 eV below the conduction-band bottom.", "Counting from the valence-band top, the study from r²SCAN+rVV10's energies, in the same gap, has (0/−1) at 1.28 eV. That study's energy at a charge of 0 isn't plain r²SCAN's, whose self-interaction tends to spread a carrier. The trapped hole's energy is taken from its orbital, as calculated in the same structure without that carrier.", "At a charge of −1, its 6 nearest Br (at first 2.73 Å away) move about 0.05 Å outwards. At a charge of 0, with one unpaired electron and 94% of the atoms' spin on two Br, its 6 nearest Br (at first 2.73 Å away) move by up to 0.1 Å outwards and 0.2 Å inwards. At a charge of +1, one Br atom nearby moves 3.0 Å, into the empty site, and then has 2 Br at 2.52 to 2.58 Å.", "With self-interaction taken out, the study in r²SCAN traps a hole 1.28 eV from the valence-band top, at a charge of 0. Methods can differ by half an eV or more on such a carrier, even on one structure.", "No starting structure put a second hole into the first one's distortion, so a state with two may lie lower than any here, which would deepen its level or add one.", "The charge 0 is stable by only 0.02 eV, which is within this method's error, so it may not be stable at all. In the study in r²SCAN, the last hole at a charge of +1 is bound hardly more deeply, if at all, than one that traps itself in the perfect crystal, which gains 0.63 eV with its self-interaction avoided. So it may belong or pass to the host, and that charge may not be stable. HSE06 often makes so wide a gap too narrow, by a few tenths of an eV or, in the widest, by over 2 eV, so levels may lie further from one edge or both than is given, and one just inside the true gap may be missed."]}, "run_times": {"this_property": ["Our DFT code, r²SCAN single point, 2 runs (18 atoms): 13 s (32 k-points) and 17 s (75 k-points) on 4 vCPUs (Intel Xeon).", "Our DFT code, r²SCAN single point with band energies (18 atoms, 32 k-points, bands at 25 k-points): 7 s on 16 vCPUs (Intel Xeon).", "Our DFT code, r²SCAN single point with band energies, 2 runs (18 atoms): 18 s (48 k-points, bands at 4 k-points) and 19 s (32 k-points, bands at 9 k-points) on 4 vCPUs (Intel Xeon).", "Our DFT code, HSE06 single point (18 atoms, 12 k-points): 29 s on 16 vCPUs (Intel Xeon).", "Our DFT code, r²SCAN DFPT Γ-point phonons, permittivity and Born charges with their ground state (18 atoms, 32 k-points, further k-points of its own for the field's response): 39 s on 16 vCPUs (Intel Xeon).", "pydefect, finite-size charge corrections, 24 runs: 2 to 4 s each on 4 vCPUs, summing to 58 s.", "Its runs, timed or not, include those on the perfect crystal, and the semilocal search for the defect's structures."]}}